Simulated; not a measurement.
{"formula": "Bi3O2Se3", "space_group": "I4/mmm", "property": "electronic permittivity and Born charges", "method": {"name": "HSE06 perturbation theory, with the ions held, on the structure from r²SCAN+rVV10", "program": "dft", "known_error": "In our tests of HSE06 on 19 crystals without moments, the electronic permittivity was typically 2% from the measured one, and at worst 35% too low."}, "notes": ["Those differ slightly, which adds to the error of any difference between the runs, and can by itself fail a check.", "The structure's stability wasn't tested in HSE06.", "The remaining notes are on the crystal's structure and ground state.", "The ground state's two gaps alone don't show whether spin–orbit coupling has inverted the bands.", "Without spin–orbit coupling, the gap in r²SCAN+rVV10 of a compound of Pb, Bi or Po can be far wider than the real one, as it is in PbTe and Bi₂Te₃.", "With spin–orbit coupling a gap in r²SCAN+rVV10 is usually too narrow, unless the bands are inverted, so it needn't be nearer the real one than the gap without."], "caution": "Some of these results are doubtful; see the notes after them.", "structure": {"cell": {"a": 4.017, "c": 44.73}, "sites": [["Bi", "4e", 0, 0, 0.0579], ["Bi", "4e", 0, 0, 0.2049], ["Bi", "4e", 0, 0, 0.3869], ["O", "8g", 0, 0.5, 0.0856], ["Se", "4e", 0, 0, 0.146], ["Se", "4e", 0, 0, 0.2825], ["Se", "4e", 0, 0, 0.4738]], "relaxed_in": "r²SCAN+rVV10", "starting_structure": "a calculated one, made by putting other elements into a structure from the Materials Project or the Crystallography Open Database and relaxing it with the learned potential PET-OMat"}, "values": {"electronic_permittivity": null, "refractive_index": null, "principal_refractive_indices": null, "birefringence": null, "reflectance_below_the_gap": null, "electronic_polarisability_Å3_per_formula_unit": null, "electronic_permittivity_tensor": null, "born_charges_e": null}, "ground_state": {"method": "r²SCAN+rVV10", "program": "dft", "energy_above_hull_meV_per_atom": 39, "magnetic_order": "none"}, "notes_on_the_results": {"notes": ["The numbers that follow are only as calculated, and are too unsure to count as results. The response to a field didn't converge with the k-points of our usual mesh, and no finer one was run.", "Electronic permittivity ε∞, with the ions held: 14.96 in the plane of a and b and 8.99 along c, with a mean of 12.97. Well below the gap and above the vibrations, the mean gives a refractive index of 3.601, and the birefringence is 0.870, with the lower index for a field along c.", "Born charges in e, as means over directions, with their range over an element's sites: Bi +5.63 to +6.18, O −3.95, Se −5.54 to −1.87.", "Where the gap without exact exchange is narrow or closed, as it is here, HSE06's electronic permittivity can be far off.", "Spin–orbit coupling more than halves the gap in r²SCAN+rVV10, so these values, which leave it out, may be far off."]}, "run_times": {"this_property": ["HSE06 single point (16 atoms, 49 k-points): 40 s on 16 vCPUs (AMD EPYC).", "HSE06 DFPT permittivity and Born charges with their ground state (16 atoms, 49 k-points): 29 min on 32 vCPUs (AMD EPYC).", "r²SCAN DFPT permittivity and Born charges with their ground state (16 atoms, 49 k-points): 3.2 min on 16 vCPUs (AMD EPYC).", "r²SCAN DFPT permittivity and Born charges with their ground state (16 atoms, 121 k-points, 225-point k-mesh for the density and further k-points of its own for the field's response): 1.7 min on 16 vCPUs (AMD EPYC).", "Together these used 17 vCPU-hours."]}}